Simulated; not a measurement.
{"formula": "Li3Fe2(PO4)3", "space_group": "P2_1/c", "property": "relaxed structure and formation energy", "method": {"name": "r²SCAN+U (U = 2.5 eV on Fe)", "program": "dft", "known_error": "On oxides and halides with a U in our tests, it missed measured formation enthalpies by 0.03 eV per atom and volumes by 1% on average. Its competing phases and elements may have used any of our builds. Put on one zero, their energies agreed within 0.13 meV per atom in nine of ten, but about one magnetic run in fifty ended in another state."}, "notes": ["A learned potential took the relaxation's first steps, and DFT finished it. No distortion of lower symmetry was looked for, except any that an order of spins or orbitals brings, so the crystal may be unstable against one.", "The hull is built from a list of measured and predicted phases of these elements, in the same method. Most of those were relaxed by a learned potential and then loosely by DFT, which in a few left the potential's cell as it was.", "The energies of the metals with a U, and of O₂, F₂ and Cl₂, each have a shift that is fitted to measured formation enthalpies.", "A label such as Li1 counts that element's sites, in the structure's order.", "The formation energy is relative to bcc Li, Fe's fitted energy, black P (measured enthalpies usually start from red P or else from white P, which lies higher) and O₂'s fitted energy.", "In our tests on oxides, the gap in r²SCAN with a U missed measured ones by 0.5 eV on average, and was about as often too wide as too narrow.", "r²SCAN+U can choose the wrong magnetic order, or give one to a crystal that really has none."], "structure": {"cell": {"a": 8.578, "b": 8.625, "c": 14.688, "beta": 125.11}, "sites": [["Li", "4e", 0.0265, 0.2235, 0.3207], ["Li", "4e", 0.3174, 0.1951, 0.2378], ["Li", "4e", 0.3772, 0.5764, 0.3014], ["Fe", "4e", 0.1385, 0.5398, 0.3931], ["Fe", "4e", 0.3613, 0.5305, 0.1062], ["P", "4e", 0.0471, 0.104, 0.6492], ["P", "4e", 0.2517, 0.6182, 0.6496], ["P", "4e", 0.4572, 0.2479, 0.9925], ["O", "4e", 0.0304, 0.2347, 0.1886], ["O", "4e", 0.0931, 0.5204, 0.237], ["O", "4e", 0.0982, 0.5905, 0.6711], ["O", "4e", 0.1314, 0.5576, 0.9612], ["O", "4e", 0.1687, 0.5963, 0.5268], ["O", "4e", 0.2259, 0.1154, 0.6478], ["O", "4e", 0.2602, 0.1709, 0.9354], ["O", "4e", 0.3235, 0.7142, 0.1851], ["O", "4e", 0.3841, 0.6307, 0.4317], ["O", "4e", 0.4134, 0.0023, 0.218], ["O", "4e", 0.475, 0.123, 0.5687], ["O", "4e", 0.4739, 0.1927, 0.3996]], "relaxed_in": "r²SCAN+U (U = 2.5 eV on Fe)", "before_relaxation": {"source": "a calculated one from the Materials Project", "space_group": "P2_1/c", "cell": {"a": 8.678, "b": 8.737, "c": 14.917, "beta": 125.19}, "sites": [["Li", "4e", 0.0276, 0.2253, 0.3199], ["Li", "4e", 0.3278, 0.2015, 0.2405], ["Li", "4e", 0.3758, 0.5787, 0.3], ["Fe", "4e", 0.138, 0.5406, 0.3926], ["Fe", "4e", 0.3601, 0.5311, 0.1055], ["P", "4e", 0.0463, 0.1026, 0.6491], ["P", "4e", 0.2526, 0.6157, 0.649], ["P", "4e", 0.4573, 0.2476, 0.993], ["O", "4e", 0.0299, 0.2356, 0.1869], ["O", "4e", 0.0884, 0.5206, 0.2363], ["O", "4e", 0.0965, 0.5912, 0.6681], ["O", "4e", 0.1296, 0.5569, 0.9614], ["O", "4e", 0.174, 0.5917, 0.528], ["O", "4e", 0.2273, 0.1105, 0.6503], ["O", "4e", 0.2622, 0.1677, 0.9331], ["O", "4e", 0.3265, 0.7175, 0.1841], ["O", "4e", 0.3822, 0.6331, 0.4305], ["O", "4e", 0.4135, 0.004, 0.2194], ["O", "4e", 0.4677, 0.1271, 0.5684], ["O", "4e", 0.4763, 0.1887, 0.4028]]}}, "values": {"formation_energy_eV_per_atom": -2.391, "energy_above_hull_meV_per_atom": 0, "band_gap_eV": 2.89, "gap_is_direct": true, "least_direct_gap_eV": 2.89, "density_g_per_cm3": 3.12, "volume_Å3_per_atom": 11.11, "magnetic_order": "ferrimagnetic", "kind_of_order_is_decided_in_this_method": true, "net_moment_μB_per_formula_unit": 0.0, "dimensions_of_bonding": 3, "is_polar": false, "nearest_neighbours_Å": {"P–O": 1.51, "Fe–O": 1.89, "Li–O": 1.91}, "neighbours": {"Li1": "4 O (1 at 1.95, 2 at 1.96 and 1 at 1.97 Å) [LiO₄, with angles of 84 to 144°]", "Li2 and Li3": "5 O (4 at 1.91 to 2.16 and 1 at 2.48 to 2.60 Å) [more O from 2.91 Å]", "Fe1 and Fe2": "6 O at 1.89 to 2.17 Å [FeO₆ octahedron, uneven bonds, angles 75 to 100°]", "P1, P2 and P3": "4 O at 1.51 to 1.55 Å", "O1, O2 and O10": "1 P at 1.54 to 1.55 Å, 2 Li at 1.95 to 2.16 Å and 1 Fe at 2.09 to 2.17 Å", "O3, O7, O9 and O12": "1 P at 1.54 Å, 1 Li at 1.94 to 1.97 Å and 1 Fe at 2.00 to 2.03 Å", "O4, O5 and O11": "1 P at 1.51 to 1.52 Å and 1 Fe at 1.89 to 1.91 Å (P–O–Fe 150 to 172°)", "O6 and O8": "1 P at 1.54 to 1.55 Å, 2 Li (1 at 1.91 to 1.96 and 1 at 2.48 to 2.60 Å) and 1 Fe at 2.03 to 2.10 Å"}, "shortest_distances_of_other_pairs_Å": {"Li–P": 2.57, "Li–Fe": 2.76, "Li–Li": 3.11}, "lowest_mixture_of_other_formulas": [{"formula": "LiFeP2O7", "space_group": "P2_1", "share_of_atoms": 0.66, "formation_energy_eV_per_atom": -2.387, "structure_is_from": "the Materials Project"}, {"formula": "Li3PO4", "space_group": "Pmn2_1", "share_of_atoms": 0.24, "formation_energy_eV_per_atom": -2.662, "structure_is_from": "the Materials Project"}, {"formula": "Fe2O3", "space_group": "R-3c", "share_of_atoms": 0.1, "formation_energy_eV_per_atom": -1.703, "structure_is_from": "the Materials Project"}], "energy_above_that_mixture_meV_per_atom": -6}, "measured": ["Measured on Li3Fe2P3O12 (R-3): volume 11.21 Å³/atom (diffraction)."], "notes_on_the_results": {"notes": ["Through its 4 O, Li1 shares edges with 2 Fe, and corners with 2 Li (Li–O–Li 100 to 109°) and 4 P. Through its 5 O, Li2 shares a face with 1 Fe, edges with 1 Li and 1 P, and corners with 2 Li (Li–O–Li 98 to 109°), 2 Fe and 3 P. Through its 5 O, Li3 shares a face with 1 Fe, edges with 1 Li, 1 Fe and 1 P, and corners with 2 Li (Li–O–Li 98 to 100°) and 3 P. Through its 6 O, Fe1 shares edges with 3 Li, and corners with 1 Li and 6 P. Through its 6 O, Fe2 shares faces with 2 Li, and corners with 1 Li and 6 P. Through its 4 O, P1 shares edges with 2 Li, and corners with 2 Li and 4 Fe. Through its 4 O, P2 shares corners with 5 Li and 4 Fe. Through its 4 O, P3 shares corners with 3 Li and 4 Fe.", "Another structure of this formula, a measured one (COD 4002254) in space group R-3, lies 6 meV per atom above the crystal.", "The relaxed crystal is itself among the listed phases, one from the Materials Project, and the Materials Project or the COD lists a sample in its space group.", "Its opposed Fe moments are equal, as in an antiferromagnet, and it counts as ferrimagnetic only because no symmetry relates their sites.", "Occupations of the d shells' natural orbitals, out of 1 for each spin, with U = 2.5 eV on Fe: Fe1, majority 1.00 × 2, 0.99 × 3 and minority 0.22, 0.21, 0.10 × 2, 0.08; Fe2, majority 1.00 × 2, 0.99 × 3 and minority 0.22, 0.20, 0.10 × 2, 0.08.", "The band gap is direct, at the zone-boundary point k = (0, 0.5, 0). Both edges of the gap belong to the spin of the positive moments. The conduction bands are as low at Γ, to within 0.01 eV. Here k is in the reciprocal axes of the conventional cell."]}, "run_times": {"relaxation_and_ground_state": ["The learned potential PET-OMat, first guess at the structure, which DFT may not use (80 atoms): 22 s on 4 vCPUs (AMD EPYC).", "r²SCAN+U single point, 59 runs: from 10 s (80 atoms, 12 k-points, spin-polarised, light settings) to 1.8 min (80 atoms, 48 k-points, spin-polarised) on 16 vCPUs, summing to 39 min.", "r²SCAN+U relaxation (80 atoms, 12 k-points, spin-polarised, 7 steps): 2.2 min on 16 vCPUs (Intel Xeon).", "r²SCAN+U single point with band energies, 3 runs (80 atoms, 48 k-points, spin-polarised): from 40 s (bands at 12 k-points) to 5.1 min (bands at 81 k-points) on 16 vCPUs, summing to 7.8 min.", "Together these used 13 vCPU-hours."]}}